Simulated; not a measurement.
{"material": "Au(111) on BN(110) (zinc blende structure)", "family": "metal films on covalent crystals", "design": {"metal": "Au(111)", "substrate": "cBN(110)"}, "interface": "Au(111) on BN(110) (zinc blende structure)", "metal_structure": "fcc", "model": "A clean film on a clean face, at 0 K. It is strained to a common cell with at least six of its atoms to a layer, and never to a smaller one or a multiple of that, even where the two lattices match, so it usually meets the face at many different sites. The work of adhesion is the work to part them, or twice the metal's surface energy if that is less. The contact angle follows from it by the Young–Dupré equation.", "method": "r²SCAN+rVV10 with PAW at 450 eV, in the DFT code. The learned potential PET-MAD searched for the face's reconstruction and the film's placing, and DFT relaxed the lowest that it found, with the ceramic's lower half held and the film's outer layers rigid. There is no dipole correction. Each material's crystal and surface energy, and an insulator's band edges, were calculated once beforehand, and aren't among this design's timed runs.", "check_against_measurements": {"summary": "This method failed its check. The work of adhesion was compared with published wetting, mostly read at second hand. Nearly all is of liquid drops, whose works were divided by 0.78, the median ratio of the liquids' measured tensions to the calculated surface energies. On 27 pairs, changes were 0.65 J/m² off, where 0.45 was allowed and predicting none gives 0.61, and the values were 0.7 J/m² too high on average, perhaps because the measured faces were oxidised. Changes of metal on one crystal were 0.44 off, against 0.70, and changes of crystal 0.92, against 0.36. The angle was not scored, and the height and the barrier are unchecked. Only six of the listed crystals were compared, and no film of Sb, Bi or a compound.", "properties": {}}, "work_of_adhesion_J_per_m2": 0.57, "work_to_part_J_per_m2": 0.57, "work_to_part_before_sides_relax_J_per_m2": 0.58, "work_to_part_by_PET_MAD_J_per_m2": 0.09, "given_back_as_sides_relax_J_per_m2": {"film": 0.0, "ceramic": 0.01}, "contact_angle_degrees": 122, "metal_surface_energy_J_per_m2": 1.22, "ceramic_surface_energy_mean_of_both_faces_J_per_m2": 3.31, "first_layer_above_highest_ceramic_atom_angstrom": 2.87, "first_layer_to_nearest_ceramic_atom": {"Au–B": {"least_angstrom": 3.33, "mean_angstrom": 3.47, "film_atoms": 9, "film_atoms_near_the_least": 8, "near_means_within_angstrom": 0.35}, "Au–N": {"least_angstrom": 2.87, "mean_angstrom": 3.05, "film_atoms": 9, "film_atoms_near_the_least": 7, "near_means_within_angstrom": 0.35}}, "in_the_top_angstrom_of_a_cell_of_the_bare_face": "1 N and 1 B", "area_angstrom2": 64.4, "film_principal_strains": [0.039, -0.0542], "angle_as_laid_between_film_shortest_in_plane_bond_and_face_shortest_repeat_degrees": 25.2, "k_mesh": [4, 3, 1], "electron_barrier_with_HSE06_edges_eV": 2.31, "ceramic_HSE06_gap_on_its_mesh_eV": 5.8, "barrier_range_over_the_middle_atoms_eV": 0.3, "barrier_definition": "The bulk's HSE06 conduction edge, lined up on the electrostatic potential at the slab's middle atoms, less the slab's r²SCAN+rVV10 Fermi level. The range is the span of those atoms' line-ups. That span is between single sites of a thin, relaxed slab, and isn't the mean's error. In 173 test designs the innermost atoms alone moved the mean by at most about 0.25 eV.", "bulk_HSE06_and_r2SCAN_edges_seconds_on_16_CPUs": 7, "structure_relaxed_by_PET_MAD": {"cell_angstrom": [[2.55, 7.213, 0.0], [-7.651, 3.607, 0.0], [0.0, 0.0, 28.96]], "elements": ["B", "B", "B", "B", "B", "B", "B", "N", "N", "N", "N", "N", "N", "N", "B", "B", "B", "B", "B", "B", "B", "N", "N", "N", "N", "N", "N", "N", "B", "B", "B", "B", "B", "B", "B", "N", "N", "N", "N", "N", "N", "N", "B", "B", "B", "B", "B", "B", "B", "N", "N", "N", "N", "N", "N", "N", "B", "B", "B", "B", "B", "B", "B", "N", "N", "N", "N", "N", "N", "N", "B", "B", "B", "B", "B", "B", "B", "N", "N", "N", "N", "N", "N", "N", "B", "B", "B", "B", "B", "B", "B", "N", "N", "N", "N", "N", "N", "N", "Au", "Au", "Au", "Au", "Au", "Au", "Au", "Au", "Au", "Au", "Au", "Au", "Au", "Au", "Au", "Au", "Au", "Au", "Au", "Au", "Au", "Au", "Au", "Au", "Au", "Au", "Au", "Au", "Au", "Au", "Au", "Au", "Au", "Au", "Au", "Au"], "positions_angstrom": [[-3.825, 5.222, 5.712], [-3.825, 8.829, 5.712], [-1.275, 5.222, 5.712], [-1.275, 8.829, 5.712], [-6.375, 5.222, 5.712], [1.276, 5.222, 5.712], [-1.275, 1.615, 5.712], [-5.1, 4.559, 5.5], [-5.1, 8.166, 5.5], [-2.55, 4.559, 5.5], [-2.55, 8.166, 5.5], [0.0, 0.953, 5.5], [0.0, 4.559, 5.5], [0.0, 8.166, 5.5], [-5.1, 3.594, 6.72], [-5.1, 7.201, 6.72], [-2.55, 3.594, 6.72], [-2.55, 7.201, 6.72], [-5.1, 10.807, 6.72], [0.0, 3.594, 6.72], [0.0, 7.201, 6.72], [-3.825, 6.325, 6.745], [-3.825, 9.931, 6.745], [-1.275, 6.325, 6.745], [-3.825, 2.718, 6.745], [-6.375, 6.325, 6.745], [1.275, 6.325, 6.745], [-1.275, 2.718, 6.745], [-3.825, 5.4, 8.065], [-3.825, 9.006, 8.065], [-1.275, 5.4, 8.065], [-1.275, 9.006, 8.065], [-6.376, 5.4, 8.065], [1.275, 5.4, 8.065], [-1.275, 1.793, 8.065], [-5.1, 4.502, 8.053], [-5.1, 8.108, 8.053], [-2.55, 4.502, 8.053], [-2.55, 8.108, 8.053], [0.0, 0.895, 8.053], [0.0, 4.502, 8.053], [0.0, 8.108, 8.053], [-5.101, 3.607, 9.327], [-5.101, 7.213, 9.327], [-2.55, 3.607, 9.327], [-2.55, 7.213, 9.327], [0.0, 0.0, 9.327], [-0.0, 3.607, 9.327], [-0.0, 7.213, 9.327], [-3.826, 6.312, 9.327], [-3.826, 9.918, 9.327], [-1.275, 6.312, 9.327], [-3.826, 2.705, 9.327], [-6.376, 6.312, 9.327], [1.275, 6.312, 9.327], [-1.275, 2.705, 9.327], [-3.826, 5.404, 10.584], [-3.825, 9.011, 10.583], [-1.275, 5.405, 10.584], [-1.276, 9.011, 10.583], [-6.376, 5.405, 10.584], [1.275, 5.404, 10.583], [-1.275, 1.798, 10.584], [-5.101, 4.506, 10.606], [-5.101, 8.113, 10.605], [-2.55, 4.506, 10.605], [-2.551, 8.113, 10.604], [-0.0, 0.9, 10.604], [-0.0, 4.506, 10.605], [-0.0, 8.113, 10.606], [-5.101, 3.603, 11.921], [-5.1, 7.21, 11.919], [-2.55, 3.603, 11.918], [-2.55, 7.21, 11.918], [-5.1, 10.817, 11.917], [-0.0, 3.603, 11.92], [-0.0, 7.21, 11.921], [-3.824, 6.331, 11.914], [-3.826, 9.938, 11.914], [-1.276, 6.332, 11.914], [-3.825, 2.725, 11.913], [-6.376, 6.332, 11.914], [1.276, 6.332, 11.914], [-1.275, 2.724, 11.914], [-3.824, 5.226, 12.936], [-3.825, 8.832, 12.934], [-1.276, 5.226, 12.935], [-1.275, 8.833, 12.933], [-6.376, 5.226, 12.935], [1.277, 5.226, 12.934], [-1.274, 1.619, 12.936], [-5.1, 4.568, 13.159], [-5.1, 8.17, 13.16], [-2.55, 4.563, 13.158], [-2.55, 8.173, 13.152], [0.0, 0.957, 13.156], [0.001, 4.568, 13.155], [-0.0, 8.173, 13.162], [-2.543, 3.337, 16.178], [0.009, 7.746, 16.177], [0.012, 4.944, 16.192], [-5.09, 4.542, 16.18], [-2.543, 8.953, 16.207], [-2.539, 6.144, 16.194], [-7.641, 5.749, 16.207], [-5.091, 10.155, 16.18], [-5.089, 7.346, 16.175], [-1.68, 4.79, 18.656], [-1.684, 1.986, 18.648], [0.867, 6.398, 18.643], [-4.234, 5.995, 18.642], [-4.231, 3.193, 18.649], [-1.679, 7.598, 18.656], [-6.779, 7.2, 18.653], [-6.779, 4.39, 18.656], [-4.234, 8.798, 18.654], [-0.824, 6.255, 21.093], [-0.824, 3.45, 21.093], [-0.824, 0.645, 21.093], [-3.374, 7.457, 21.093], [-3.374, 4.652, 21.093], [-3.374, 1.847, 21.093], [-5.924, 8.659, 21.093], [-5.924, 5.854, 21.093], [-5.924, 3.049, 21.093], [-2.524, 3.316, 23.46], [0.026, 7.724, 23.46], [0.026, 4.919, 23.46], [-5.074, 4.518, 23.46], [-2.524, 8.927, 23.46], [-2.524, 6.121, 23.46], [-7.625, 5.721, 23.46], [-5.074, 10.129, 23.46], [-5.074, 7.324, 23.46]]}, "structure_relaxed_by_DFT": {"cell_angstrom": [[2.55, 7.213, 0.0], [-7.651, 3.607, 0.0], [0.0, 0.0, 28.96]], "elements": ["B", "B", "B", "B", "B", "B", "B", "N", "N", "N", "N", "N", "N", "N", "B", "B", "B", "B", "B", "B", "B", "N", "N", "N", "N", "N", "N", "N", "B", "B", "B", "B", "B", "B", "B", "N", "N", "N", "N", "N", "N", "N", "B", "B", "B", "B", "B", "B", "B", "N", "N", "N", "N", "N", "N", "N", "B", "B", "B", "B", "B", "B", "B", "N", "N", "N", "N", "N", "N", "N", "B", "B", "B", "B", "B", "B", "B", "N", "N", "N", "N", "N", "N", "N", "B", "B", "B", "B", "B", "B", "B", "N", "N", "N", "N", "N", "N", "N", "Au", "Au", "Au", "Au", "Au", "Au", "Au", "Au", "Au", "Au", "Au", "Au", "Au", "Au", "Au", "Au", "Au", "Au", "Au", "Au", "Au", "Au", "Au", "Au", "Au", "Au", "Au", "Au", "Au", "Au", "Au", "Au", "Au", "Au", "Au", "Au"], "positions_angstrom": [[-3.825, 5.222, 5.712], [-3.825, 8.829, 5.712], [-1.275, 5.222, 5.712], [-1.275, 8.829, 5.712], [-6.375, 5.222, 5.712], [1.276, 5.222, 5.712], [-1.275, 1.615, 5.712], [-5.1, 4.559, 5.5], [-5.1, 8.166, 5.5], [-2.55, 4.559, 5.5], [-2.55, 8.166, 5.5], [0.0, 0.953, 5.5], [0.0, 4.559, 5.5], [0.0, 8.166, 5.5], [-5.1, 3.594, 6.72], [-5.1, 7.201, 6.72], [-2.55, 3.594, 6.72], [-2.55, 7.201, 6.72], [-5.1, 10.807, 6.72], [0.0, 3.594, 6.72], [0.0, 7.201, 6.72], [-3.825, 6.325, 6.745], [-3.825, 9.931, 6.745], [-1.275, 6.325, 6.745], [-3.825, 2.718, 6.745], [-6.375, 6.325, 6.745], [1.275, 6.325, 6.745], [-1.275, 2.718, 6.745], [-3.825, 5.4, 8.065], [-3.825, 9.006, 8.065], [-1.275, 5.4, 8.065], [-1.275, 9.006, 8.065], [-6.376, 5.4, 8.065], [1.275, 5.4, 8.065], [-1.275, 1.793, 8.065], [-5.1, 4.502, 8.053], [-5.1, 8.108, 8.053], [-2.55, 4.502, 8.053], [-2.55, 8.108, 8.053], [0.0, 0.895, 8.053], [0.0, 4.502, 8.053], [0.0, 8.108, 8.053], [-5.101, 3.607, 9.327], [-5.101, 7.213, 9.327], [-2.55, 3.607, 9.327], [-2.55, 7.213, 9.327], [0.0, 0.0, 9.327], [0.0, 3.607, 9.327], [0.0, 7.213, 9.327], [-3.826, 6.312, 9.327], [-3.826, 9.918, 9.327], [-1.275, 6.312, 9.327], [-3.826, 2.705, 9.327], [-6.376, 6.312, 9.327], [1.275, 6.312, 9.327], [-1.275, 2.705, 9.327], [-3.826, 5.399, 10.591], [-3.826, 9.006, 10.592], [-1.276, 5.399, 10.591], [-1.276, 9.006, 10.591], [-6.376, 5.399, 10.591], [1.274, 5.399, 10.591], [-1.275, 1.792, 10.591], [-5.101, 4.502, 10.604], [-5.101, 8.109, 10.603], [-2.551, 4.502, 10.602], [-2.551, 8.109, 10.602], [-0.0, 0.895, 10.601], [-0.0, 4.502, 10.602], [-0.0, 8.109, 10.604], [-5.102, 3.594, 11.934], [-5.101, 7.2, 11.931], [-2.551, 3.594, 11.93], [-2.551, 7.201, 11.932], [-5.101, 10.808, 11.931], [-0.001, 3.593, 11.932], [-0.001, 7.2, 11.933], [-3.826, 6.324, 11.911], [-3.827, 9.931, 11.912], [-1.276, 6.325, 11.912], [-3.826, 2.718, 11.912], [-6.377, 6.325, 11.911], [1.275, 6.325, 11.912], [-1.276, 2.718, 11.911], [-3.825, 5.234, 12.957], [-3.826, 8.84, 12.959], [-1.277, 5.232, 12.956], [-1.277, 8.84, 12.956], [-6.379, 5.234, 12.956], [1.274, 5.233, 12.956], [-1.275, 1.627, 12.958], [-5.102, 4.562, 13.152], [-5.102, 8.163, 13.152], [-2.552, 4.556, 13.148], [-2.552, 8.167, 13.145], [-0.002, 0.951, 13.145], [-0.002, 4.561, 13.146], [-0.002, 8.167, 13.153], [-2.583, 3.425, 15.999], [-0.033, 7.835, 16.017], [-0.035, 5.042, 16.036], [-5.135, 4.63, 16.022], [-2.586, 9.055, 16.039], [-2.586, 6.246, 16.028], [-7.684, 5.85, 16.037], [-5.136, 10.242, 16.013], [-5.136, 7.427, 15.995], [-1.686, 4.808, 18.423], [-1.686, 2.004, 18.415], [0.868, 6.414, 18.418], [-4.237, 6.011, 18.412], [-4.23, 3.209, 18.422], [-1.681, 7.616, 18.428], [-6.78, 7.216, 18.426], [-6.784, 4.407, 18.426], [-4.237, 8.813, 18.417], [-0.776, 6.192, 20.793], [-0.776, 3.387, 20.793], [-0.776, 0.582, 20.793], [-3.326, 7.395, 20.793], [-3.326, 4.589, 20.793], [-3.326, 1.784, 20.793], [-5.877, 8.597, 20.793], [-5.877, 5.792, 20.793], [-5.877, 2.986, 20.793], [-2.476, 3.254, 23.16], [0.074, 7.662, 23.16], [0.074, 4.857, 23.16], [-5.027, 4.456, 23.16], [-2.476, 8.864, 23.16], [-2.476, 6.059, 23.16], [-7.577, 5.658, 23.16], [-5.027, 10.066, 23.16], [-5.027, 7.261, 23.16]]}, "run_times": ["search of a film's placings with PET-MAD (134 atoms): 61 s on 16 vCPUs (AMD EPYC).", "r²SCAN+rVV10 relaxation of a slab, 5 runs (36 to 134 atoms): 36 to 523 s each on 16 vCPUs (AMD EPYC, Intel Xeon).", "r²SCAN+rVV10 levels of a slab (134 atoms): 115 s on 16 vCPUs (Intel Xeon)."]}